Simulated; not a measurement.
{"formula": "Ba3HfS5", "space_group": "I4/mcm", "property": "relaxed structure and formation energy", "method": {"name": "r²SCAN+rVV10", "program": "dft"}, "notes": ["A learned potential took the relaxation's first steps, and DFT finished it. No distortion of lower symmetry was looked for, except any that an order of spins or orbitals brings, so the crystal may be unstable against one.", "The values with spin–orbit coupling rest on a further run, with no atom moved. All the others leave it out.", "The hull is built from a list of measured and predicted phases of these elements, in the same method. Most of those were relaxed by a learned potential and then loosely by DFT, which in a few left the potential's cell as it was.", "In our tests the cohesive energies of 22 transition metals missed by 0.4 eV per atom on average, and a compound carries its elements' errors in proportion.", "A label such as Ba1 counts that element's sites, in the structure's order.", "The formation energy is relative to bcc Ba, hcp Hf and orthorhombic S₈.", "Our list of phases has no other structure of this formula, so none was compared.", "The gap in r²SCAN+rVV10 is typically 20 to 30% too narrow, by our tests."], "structure": {"cell": {"a": 8.427, "c": 14.38}, "sites": [["Ba", "4a", 0, 0, 0.25], ["Ba", "8h", 0.1606, 0.6606, 0], ["Hf", "4b", 0, 0.5, 0.25], ["S", "4c", 0, 0, 0], ["S", "16l", 0.1554, 0.6554, 0.3507]], "relaxed_in": "r²SCAN+rVV10", "before_relaxation": {"source": "a calculated one from the Alexandria database", "space_group": "I4/mcm", "cell": {"a": 8.571, "c": 14.48}, "sites": [["Ba", "4a", 0, 0, 0.25], ["Ba", "8h", 0.1635, 0.6635, 0], ["Hf", "4b", 0, 0.5, 0.25], ["S", "4c", 0, 0, 0], ["S", "16l", 0.1537, 0.6537, 0.3505]]}}, "values": {"formation_energy_eV_per_atom": -2.24, "energy_above_hull_meV_per_atom": 75, "cohesive_energy_eV_per_atom": 5.43, "band_gap_eV": 1.88, "gap_is_direct": true, "least_direct_gap_eV": 1.88, "density_g_per_cm3": 4.88, "volume_Å3_per_atom": 28.37, "magnetic_order": "none", "formation_energy_with_spin_orbit_eV_per_atom": -2.24, "band_gap_with_spin_orbit_eV": 1.88, "least_direct_gap_with_spin_orbit_eV": 1.88, "dimensions_of_bonding": 3, "is_polar": false, "nearest_neighbours_Å": {"Hf–S": 2.35, "Ba–S": 3.07}, "neighbours": {"Ba1": "10 S (8 at 3.50 and 2 at 3.60 Å)", "Ba2": "8 S (2 at 3.07, 2 at 3.16 and 4 at 3.42 Å)", "Hf": "4 S at 2.35 Å [HfS₄ tetrahedron, angles 104 to 112°]", "S1": "6 Ba (4 at 3.16 and 2 at 3.60 Å)", "S2": "1 Hf at 2.35 Å and 5 Ba (1 at 3.07, 2 at 3.42 and 2 at 3.50 Å)"}, "shortest_distances_of_other_pairs_Å": {"Ba–Ba": 3.83}, "lowest_mixture_of_other_formulas": [{"formula": "Ba4HfS6", "space_group": "R-3c", "share_of_atoms": 0.815, "formation_energy_eV_per_atom": -2.35, "structure_is_by_analogy": true}, {"formula": "BaHfS3", "space_group": "Pnma", "share_of_atoms": 0.185, "formation_energy_eV_per_atom": -2.164, "structure_is_from": "the Materials Project"}], "energy_above_that_mixture_meV_per_atom": 75}, "notes_on_the_results": {"notes": ["Through its 10 S, Ba1 shares faces with 8 Ba, edges with 4 Ba and 4 Hf, and corners with 10 Ba. Through its 8 S, Ba2 shares faces with 9 Ba, edges with 2 Hf, and corners with 6 Ba and 2 Hf. Through its 4 S, Hf shares edges with 8 Ba, and corners with 4 Ba.", "The relaxed crystal is itself among the listed phases, one built by analogy.", "No moments survive from a start with parallel spins.", "The band gap is direct, at the zone-boundary point k = (0, 0, 1). Here k is in the reciprocal axes of the conventional cell."], "on_the_method": {"known_error": "On compounds with a large volume per atom in our tests, it missed measured formation enthalpies by 0.06 eV per atom and volumes by 1.7% on average. Its competing phases and elements may have used any of our builds. Put on one zero, their energies agreed within 0.13 meV per atom in nine of ten, but about one magnetic run in fifty ended in another state."}}, "run_times": {"relaxation_and_ground_state": ["The learned potential PET-MAD, first guess at the structure, which DFT may not use (18 atoms): 13 s on 4 vCPUs (AMD EPYC).", "r²SCAN+rVV10 single point, 3 runs (18 atoms): from 11 s (16 k-points) to 19 s (75 k-points) on 4 vCPUs (AMD EPYC), summing to 49 s.", "r²SCAN+rVV10 relaxation (18 atoms, 16 k-points, 5 steps): 20 s on 4 vCPUs (AMD EPYC).", "r²SCAN+rVV10 single point with band energies, 2 runs (18 atoms, 16 k-points): 6 s (bands at 17 k-points) and 10 s (bands at 37 k-points) on 16 vCPUs (AMD EPYC).", "r²SCAN+rVV10+SOC single point with band energies (18 atoms, 16 k-points, bands at 8 k-points): 15 s on 16 vCPUs (AMD EPYC).", "Together these used 14 vCPU-minutes."]}}